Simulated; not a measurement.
{"formula": "VMnNiPt", "space_group": "Pmmm", "property": "magnetocrystalline anisotropy and orbital moments", "method": {"name": "r²SCAN with spin–orbit coupling, in the projected form, by second variation, summed by tetrahedra", "program": "dft", "known_error": "On 20 ferromagnetic metals in our tests, given their measured structures and orders, it had the measured easy direction for 16 and the anisotropy constant within a factor of two for 10, but another order can reverse its sign. r²SCAN has no unique form for spins that can tilt. On 60 random magnets with small cells, in the DFT code but with smearing, older PAW data and coarser k-meshes, the spin–orbit part in its multicollinear form, which we trust less, differed from the projected form's by a median of 21%, and had the other sign for 6. In the projected form, second variation came within 10% of self-consistent runs for 56 of the 58 of those that had both."}, "notes": ["In the calculated order, spins are opposed in all of the Mn–V pairs at 2.63 Å and in none of the Mn–Mn pairs at 3.73 Å. The real crystal's pattern can be another.", "The anisotropy field is 2K/M, the magnetic hardness is √(K/μ₀M²), and the bound on the energy product is for a coercivity as large as that field.", "With so heavy an element, second variation can be a third off a self-consistent result.", "The anisotropy is for 0 K, and includes the dipolar energy. We haven't tested the orbital moments against measurements.", "The remaining notes are on the crystal's structure and ground state.", "r²SCAN can give a metal moments that are too large, or that the real one lacks, and can choose the wrong order."], "values": {"anisotropy_constant_MJ_per_m3": 2.22, "anisotropy_energy_meV_per_magnetic_atom": 0.36, "easy_axis": "c", "hard_axis": "b", "direction_is_clear_of_the_k_point_error": true, "anisotropy_field_T": 14, "magnetic_hardness_parameter": 4.17, "bound_on_the_energy_product_kJ_per_m3": 32, "spin_magnetisation_T": 0.4, "orbital_moments_μB": {"spins along c": {"V": -0.017, "Mn": 0.021, "Ni": 0.0, "Pt": 0.044}, "spins along a": {"V": -0.021, "Mn": 0.015, "Ni": 0.012, "Pt": 0.047}}}, "structure": {"cell": {"a": 3.73, "b": 3.722, "c": 3.786}, "sites": [["V", "1a", 0, 0, 0], ["Mn", "1f", 0.5, 0.5, 0], ["Ni", "1d", 0.5, 0, 0.5], ["Pt", "1g", 0, 0.5, 0.5]], "relaxed_in": "r²SCAN", "starting_structure": "a calculated one from the Alexandria database"}, "ground_state": {"method": "r²SCAN", "program": "dft", "energy_above_hull_meV_per_atom": 3, "magnetic_order": "ferrimagnetic"}, "notes_on_the_results": {"notes": ["Spin–orbit coupling is added to the collinear state by second variation. In r²SCAN the spin moments within atomic spheres are V −1.85, Mn 3.45, Ni 0.40, Pt 0.12 μB. The magnetic atoms are taken to be those of V and Mn.", "The easiest direction is c. Spins along a cost 0.365 meV per magnetic atom more, and along b, the hardest, 0.387. The barrier between the first two is K = 2.22 MJ/m³, to within about 0.09 from the k-points and how they are summed.", "In meV per magnetic atom, the energy along a less that along c is made of +0.303 from spin–orbit coupling in second variation with smearing, +0.006 from removing the smearing and +0.055 from the dipolar fields between the atoms (without a sample's shape). Half the change in each element's spin–orbit energy is V −0.005, Mn −0.057, Ni −0.072, Pt +0.423. That splits what two elements cause together equally between them, and would add up to the first part if second order were exact.", "Orbital moments are means over a site's atoms, projected on orthogonalised (Löwdin) atomic orbitals, in second variation, and positive where parallel to the atom's spin.", "The dipolar part is summed over the spin density of the run without spin–orbit coupling. It leaves out each atom's field on itself, taking an atom to be all the points that lie nearest to it. With touching spheres as the atoms, it would be +0.056 meV per magnetic atom, in place of +0.055.", "In its projected form, r²SCAN sees the spin density only along the direction that is being tested, so a tilt of the spins away from that direction has no exchange field.", "The finest k-mesh has 18,522 points. The directions' energies are summed on it by tetrahedra, which have no smearing but converge more slowly with the k-mesh. The density, the spin and orbital moments and the elements' shares have a Gaussian smearing of 0.1 eV. The PAW data and the cutoff, of 627 eV, are the defaults of the DFT code."]}, "run_times": {"this_property": ["r²SCAN single point (4 atoms, 686 k-points, spin-polarised): 41 s on 4 vCPUs (Intel Xeon).", "NumPy and SciPy, dipolar sum over the spin density: 3 s on 4 vCPUs (Intel Xeon).", "r²SCAN single point with force-theorem magnetic anisotropy, continued from the converged state, 2 runs (4 atoms, 686 k-points, spin-polarised): 5.5 min (5,488-point k-mesh for the non-self-consistent bands) and 12 min (18,522-point k-mesh for the non-self-consistent bands) on 4 vCPUs (Intel Xeon).", "Together these used 74 vCPU-minutes."]}}